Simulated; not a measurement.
{"formula": "Na2CeAs2", "space_group": "P-3m1", "property": "refractive index and optical absorption", "method": {"name": "r²SCAN+rVV10 by independent particles, moved to HSE06's gap, without excitons, local fields, phonons or spin–orbit coupling", "program": "dft", "known_error": "In our tests on 54 crystals with direct gaps over 1.2 eV, it missed the refractive index measured below the gap by 3% on average, while Abbe numbers were about a quarter too high, and absorption near the edge was often only half the measured."}, "notes": ["r²SCAN+rVV10 misplaces the f levels of Ce, so the transitions from or to them are unreliable.", "The onsets share the error of HSE06's gap. In our three tests on gaps that end in an empty f level, HSE06 without spin–orbit coupling lay 0 to 1.1 eV above the measured optical gap.", "Coordinates of k are in the reciprocal axes of the conventional cell.", "The remaining notes are on the crystal's structure and ground state.", "r²SCAN leaves the 4f electron of trivalent Ce at the Fermi level, which can make an insulator a metal. A partly filled 4f shell has several states in r²SCAN, and a calculation can end in one that is up to 0.1 eV per atom above the lowest."], "caution": "Some of these results are doubtful; see the notes after them.", "values": {"refractive_index_at_long_wavelengths": 3.18, "electronic_permittivity": 10.1, "refractive_index_at_589_nm": 3.89, "refractive_index_at_589_nm_by_polarisation": {"across c": 4.12, "along c": 3.43}, "birefringence_at_long_wavelengths": 0.582, "birefringence_at_589_nm": 0.683, "abbe_number": null, "onset_of_direct_absorption_at_1_per_μm_eV": 1.62, "onset_above_band_gap_eV": 0.46, "onset_of_direct_absorption_at_10_per_μm_eV": 1.7, "direct_absorption_at_589_nm_per_μm": 22, "efficiency_of_an_ideal_solar_cell_0.5_μm_thick_by_direct_absorption_percent": 19.8}, "structure": {"cell": {"a": 4.459, "c": 7.359}, "sites": [["Na", "2d", "1/3", "2/3", 0.3754], ["Ce", "1a", 0, 0, 0], ["As", "2d", "1/3", "2/3", 0.7998]], "relaxed_in": "r²SCAN+rVV10", "starting_structure": "a calculated one, made by putting other elements into a structure from the Materials Project or the Crystallography Open Database and relaxing it with the learned potential PET-OMat"}, "ground_state": {"method": "r²SCAN+rVV10", "program": "dft", "energy_above_hull_meV_per_atom": 44, "magnetic_order": "none"}, "notes_on_the_results": {"notes": ["Every transition is moved up by 0.76 eV, which makes the least direct gap 1.58 eV, as in HSE06. The band gap in HSE06 is 1.16 eV, and without phonons nothing is absorbed between the two.", "The transition across r²SCAN+rVV10's least direct gap, at a point near k = (0.13, 0.13, 0), is forbidden or nearly so: its Kane energy 2|p|²/m is under 0.01 eV. The first transition at that point whose mean Kane energy is 1 eV or more lies 2.70 eV higher.", "The polarisations' onsets lie close together: their spread, from where one reaches 1 per μm to where all do, is 0.01 eV.", "Up to 9 eV, the mean ε₂, smoothed by 0.1 eV, has peaks of 15 at 2.6 eV, 11 at 3.6 eV, 8.0 at 4.5 eV and 8.7 at 6.3 eV.", "Light of 589 nm lies above the direct gap, so the index there is the real part of a complex one, which we haven't tested and which can change fast with the wavelength. The mean index doesn't rise from 656 nm to 486, where it is 3.92 and 3.82, so it has no Abbe number.", "Sunlight (AM1.5G) offers 41.7 mA/cm² above the band gap of 1.16 eV, of which a film 500 nm thick on a mirror, with no reflection at its front, absorbs 25.1 by direct transitions. With only the radiative loss of a perfect absorber with that gap, a film's efficiency would be 19.8%. With so indirect a gap a real film also absorbs with a phonon's help, as silicon does, and could be far more efficient.", "Spin–orbit coupling, which is left out, narrows the band gap by 0.07 eV, and may move the onsets by as much.", "The remaining notes are on the crystal's structure and ground state.", "At its size, the gap in r²SCAN+rVV10 is typically 20 to 40% too narrow, by our tests, and can be under half the real one.", "Its Ce comes out tetravalent, with no moment, which is doubtful in a compound without N, O, F or Cl: in our tests Ce was trivalent in all 30 such compounds that had a gap and a measured structure, though most of their formulas ask for that. So the real crystal, if it exists, may have moments on Ce, and then a narrower gap or none, whatever the method's usual error."]}, "run_times": {"this_property": ["HSE06 single point with band energies (5 atoms, 144 k-points, bands at 2 k-points): 36 s on 16 vCPUs (Intel Xeon).", "r²SCAN+rVV10 single point with independent-particle optics (5 atoms, 288 k-points, 66 bands, k·p interpolation between the k-points): 41 s on 4 vCPUs (Intel Xeon).", "r²SCAN+rVV10 single point with independent-particle optics (5 atoms, 288 k-points, 1 k-point for the optics, 21 empty bands): 24 s on 4 vCPUs (Intel Xeon).", "Together these used 14 vCPU-minutes."]}}